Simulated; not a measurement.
{"formula": "CaAg2O4", "space_group": "I4_1/a", "property": "phonon spectrum", "method": {"name": "harmonic phonons by finite displacements in r²SCAN", "program": "The DFT code for the forces and phonopy 4.13 for the interpolation, with our own scripts for the force constants and sums", "known_error": "In our tests of r²SCAN on insulators without moments, the highest optical frequency at Γ, without any longitudinal shift, was typically 1.3% from the measured one (91 crystals) and the entropy at 298 K 1.2% (62), with nine in ten within about 6 and 4%, but one soft polar mode was 30% too low."}, "notes": ["The force constants are from frozen waves at 4 distinct wavevectors, on a superlattice that is at least 11 Å across.", "The LO–TO splitting is from Born charges and ε∞ found by perturbation theory with r²SCAN.", "The optical frequencies at Γ are without the shift of the longitudinal modes.", "The sums over the modes are given whether or not the crystal survives to each temperature, and leave out anharmonicity and thermal expansion.", "An instability between the calculated wavevectors could be missed, as could a weak one to a uniform strain.", "The Debye temperature is that of a Debye spectrum with the same mean frequency, and can lie far from the usual one, which rests on the sound waves.", "The dispersion's lines are in the reciprocal axes of the conventional cell, and run from Γ up to the wave that doubles the primitive cell. A point with * is interpolated, which is least sure for the lowest branches, and can make a real mode imaginary. At ζ = 0 the longitudinal modes have their shift for that direction.", "Wavevectors q are in the reciprocal axes of the conventional cell.", "The remaining notes are on the crystal's structure and ground state.", "In our tests on oxides and fluorides of Cu or Ag that is beyond divalent, the gap in r²SCAN was typically 45 to 65% narrower than HSE06's, which may itself be too wide."], "caution": "The crystal's structure or ground state is in some doubt; see the notes after the results.", "structure": {"origin_choice": 2, "cell": {"a": 5.939, "c": 10.056}, "sites": [["Ag", "8c", 0, 0, 0], ["Ca", "4b", 0, 0.25, 0.625], ["O", "16f", 0.1488, 0.0456, 0.8233]], "relaxed_in": "r²SCAN", "starting_structure": "a calculated one from the Materials Project"}, "values": {"has_imaginary_modes": false, "highest_frequency_cm-1": 651, "optical_frequencies_at_gamma_cm-1": [131, 143, 143, 148, 158, 165, 175, 175, 181, 201, 205, 205, 220, 229, 229, 269, 269, 281, 283, 328, 328, 353, 370, 439, 439, 449, 472, 512, 524, 524, 532, 548, 548, 554, 580, 595, 595, 598, 609], "highest_longitudinal_frequency_at_gamma_cm-1": 651, "frequencies_at_zone_boundary_cm-1": {"q = (0, 0, 1)": [84, 84, 90, 90, 122, 122, 160, 160, 164, 164, 175, 175, 179, 179, 203, 203, 229, 229, 290, 290, 304, 304, 319, 319, 332, 332, 465, 465, 475, 475, 485, 485, 513, 513, 563, 563, 581, 581, 605, 605, 621, 621], "q = (1/2, 0, 1/2)": [84, 85, 93, 112, 114, 128, 137, 150, 162, 165, 180, 181, 185, 190, 206, 218, 226, 253, 260, 280, 296, 307, 319, 332, 337, 348, 436, 449, 468, 486, 487, 497, 531, 536, 556, 564, 570, 592, 597, 601, 603, 617], "q = (1/2, 1/2, 0)": [96, 96, 108, 108, 125, 125, 146, 146, 153, 153, 164, 164, 195, 195, 216, 216, 240, 240, 269, 269, 302, 302, 328, 328, 338, 338, 429, 429, 470, 470, 502, 502, 543, 543, 555, 555, 587, 587, 601, 601, 602, 602]}, "dispersion_cm-1": {"(ζ, 0, 0)": {"ζ = 0": [0, 0, 0, 131, 143, 143, 148, 158, 165, 175, 181, 185, 201, 205, 205, 220, 229, 240, 269, 269, 281, 283, 327, 344, 353, 370, 439, 439, 449, 472, 512, 524, 532, 541, 548, 548, 554, 580, 595, 598, 609, 635], "ζ = 1/2*": [69, 77, 113, 116, 118, 118, 132, 144, 153, 173, 174, 179, 198, 207, 209, 218, 221, 247, 260, 277, 294, 302, 322, 331, 342, 352, 443, 447, 458, 460, 507, 509, 531, 546, 551, 561, 567, 592, 596, 596, 606, 620], "ζ = 1": [84, 84, 90, 90, 122, 122, 160, 160, 164, 164, 175, 175, 179, 179, 203, 203, 229, 229, 290, 290, 304, 304, 319, 319, 332, 332, 465, 465, 475, 475, 485, 485, 513, 513, 563, 563, 581, 581, 605, 605, 621, 621]}, "(ζ, ζ, 0)": {"ζ = 0": [0, 0, 0, 131, 143, 143, 148, 158, 165, 175, 181, 185, 201, 205, 205, 220, 229, 240, 269, 269, 281, 283, 327, 344, 353, 370, 439, 439, 449, 472, 512, 524, 532, 541, 548, 548, 554, 580, 595, 598, 609, 635], "ζ = 1/4*": [55, 56, 92, 118, 133, 139, 142, 149, 157, 168, 169, 181, 192, 209, 210, 214, 231, 250, 259, 278, 284, 296, 325, 341, 341, 359, 432, 441, 462, 463, 504, 522, 539, 541, 549, 553, 566, 584, 594, 598, 606, 625], "ζ = 1/2": [96, 96, 108, 108, 125, 125, 146, 146, 153, 153, 164, 164, 195, 195, 216, 216, 240, 240, 269, 269, 302, 302, 328, 328, 338, 338, 429, 429, 470, 470, 502, 502, 543, 543, 555, 555, 587, 587, 601, 601, 602, 602]}, "(0, 0, ζ)": {"ζ = 0": [0, 0, 0, 131, 143, 143, 151, 159, 165, 175, 175, 192, 201, 205, 205, 220, 229, 229, 269, 269, 281, 283, 327, 327, 360, 370, 439, 439, 449, 472, 512, 524, 524, 532, 548, 548, 555, 580, 595, 595, 609, 651], "ζ = 1/2*": [46, 46, 103, 124, 124, 126, 139, 158, 163, 169, 169, 183, 193, 193, 193, 229, 229, 253, 256, 282, 282, 298, 328, 328, 345, 348, 448, 448, 469, 474, 501, 508, 508, 531, 557, 557, 562, 596, 600, 600, 601, 641], "ζ = 1": [84, 84, 90, 90, 122, 122, 160, 160, 164, 164, 175, 175, 179, 179, 203, 203, 229, 229, 290, 290, 304, 304, 319, 319, 332, 332, 465, 465, 475, 475, 485, 485, 513, 513, 563, 563, 581, 581, 605, 605, 621, 621]}}, "density_of_states": {"bin_width_cm-1": 40, "percent_of_modes": [0, 2, 8, 11, 11, 9, 6, 6, 9, 0, 2, 7, 5, 9, 9, 6, 0]}, "mean_frequency_cm-1": 332, "mean_frequency_by_element_cm-1": {"Ag": 205, "Ca": 195, "O": 429}, "debye_temperature_of_the_mean_frequency_K": 636, "widest_gap_cm-1": 57, "branch_groups": [{"branches": 26, "range_cm-1": [0, 370], "kinetic_energy_percent": {"Ag": 40, "O": 37, "Ca": 23}}, {"branches": 16, "range_cm-1": [427, 651], "kinetic_energy_percent": {"O": 90}}], "zero_point_energy_meV_per_atom": 61.7, "vibrational_free_energy_meV_per_atom": {"50 K": 62, "100 K": 60, "200 K": 50, "298 K": 33, "600 K": -57, "1000 K": -233}, "vibrational_entropy_J_per_K_mol_atoms": {"50 K": 1.2, "100 K": 5.0, "200 K": 13.4, "298 K": 20.5, "600 K": 35.8, "1000 K": 48.0}, "isochoric_heat_capacity_J_per_K_mol_atoms": {"50 K": 3.0, "100 K": 8.4, "200 K": 15.9, "298 K": 19.7, "600 K": 23.4, "1000 K": 24.4}, "isochoric_specific_heat_at_298_K_J_per_g_K": 0.431, "mean_on_site_force_constant_N_per_m": {"Ag": 401, "Ca": 96, "O": 194}, "rms_displacement_along_one_axis_at_298_K_Å": {"Ag": 0.068, "Ca": 0.084, "O": 0.084}, "rms_displacement_along_one_axis_at_0_K_Å": {"Ag": 0.033, "Ca": 0.049, "O": 0.056}, "rms_displacement_by_axis_at_298_K_Å": {"Ag": {"c": 0.061, "perpendicular to c": 0.071}, "Ca": {"c": 0.084, "perpendicular to c": 0.084}, "O": {"c": 0.075, "perpendicular to c": 0.089}}}, "ground_state": {"method": "r²SCAN", "program": "dft", "energy_above_hull_meV_per_atom": 0, "magnetic_order": "none"}, "notes_on_the_results": {"notes": ["The zone's boundary is listed only where a wave doubles the cell. The softest mode there has 61% of its kinetic energy on Ag, 28% on O and 11% on Ca, and moves the atoms mostly perpendicular to c. O moves furthest.", "The remaining notes are on the crystal's structure and ground state.", "Learned potentials relaxed some other structures of this formula and put them higher, and DFT didn't calculate them, so one may still be lower."]}, "run_times": {"this_property": ["r²SCAN single point, 28 runs: from 13 s (14 atoms, 128 k-points) to 5.9 min (28 atoms, 64 k-points) on 4 vCPUs, summing to 36 min.", "r²SCAN single point, 28 runs: from 6 s (14 atoms, 128 k-points) to 29 s (28 atoms, 64 k-points) on 16 vCPUs, summing to 8.6 min.", "r²SCAN DFPT permittivity and Born charges with their ground state (14 atoms, 128 k-points, further k-points of its own for the field's response): 43 s on 4 vCPUs (Intel Xeon 6975P-C).", "phonopy, phonon spectrum and thermal properties from given force constants (14 atoms): 13 s on 4 vCPUs (Intel Xeon).", "phonopy, phonon density of states from given force constants (14 atoms): 3 s on 4 vCPUs (AMD EPYC).", "phonopy, phonon dispersion from given force constants (14 atoms): 2 s on 4 vCPUs (Intel Xeon).", "Together these used 4.8 vCPU-hours."]}}